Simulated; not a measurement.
{"formula": "Ag2HgGeS4", "space_group": "Pc", "property": "point defect", "of": {"defect": "La on Hg's site"}, "method": {"name": "r²SCAN supercell at one k-point, searched from several starting structures in PBEsol, corrected for its size, and set against HSE06's band edges", "program": "VASP 6.6.1, with our DFT code for the band edges and the permittivity, and pydefect 0.10.1 for the correction", "known_error": "Twenty donors' levels were 0.15 eV from measured ones on average, but the seven deeper than 0.1 eV were 0.4 off and the worst 1.4; formation energies were 0.5 eV off for Schottky and Frenkel pairs, nearly all in halides, and a like calculation of neutral oxygen vacancies was 0.8 eV off."}, "notes": ["Charges from +1 to −1 were calculated, in a supercell of 48 atoms whose images lie 9.6 Å apart. There, at one mean-value k-point, away from Γ, VASP relaxed nine defect structures with PBEsol, and then, with r²SCAN, the best at each charge that the defect held. A relaxation stops, often at its first step in the second functional, once it is predicted to gain under 4 meV more in the first or 8 meV in the second, and that gain is counted. One that runs out of steps may have up to 50 meV left. The size correction (after Kumagai and Oba) uses a static permittivity of 12.0 to 13.4 by axis.", "Only the nearest neighbours are listed, so longer bonds may be left out.", "The remaining notes are on the crystal's structure and ground state.", "r²SCAN puts Cu's and Ag's filled d levels too high, so such a compound's gap is typically 0.6 to 1.1 eV too narrow, and can close."], "structure": {"cell": {"a": 6.661, "b": 6.928, "c": 10.405, "beta": 129.46}, "sites": [["Ag", "2a", 0, 0.1512, 0], ["Ag", "2a", 0.2283, 0.317, 0.7537], ["Hg", "2a", 0.7211, 0.3116, 0.2383], ["Ge", "2a", 0.491, 0.1822, 0.4975], ["S", "2a", 0.1596, 0.1835, 0.5001], ["S", "2a", 0.3676, 0.3322, 0.267], ["S", "2a", 0.6081, 0.1179, 0.9922], ["S", "2a", 0.8278, 0.3295, 0.7285]], "relaxed_in": "r²SCAN", "starting_structure": "a calculated one from the Materials Project"}, "values": {"host_band_gap_eV": 1.54, "stable_charges": [1, 0], "transition_levels": [{"charges": "+1/0", "above_valence_band_eV": 1.52, "below_conduction_band_eV": 0.01, "kind": "shallow donor"}], "formation_energy_with_fermi_level_at_valence_band_top_eV": {"+1": 0.15, "0": 1.67, "-1": 3.48}, "formation_energy_with_fermi_level_in_mid_gap_eV": 0.92, "growth_for_these_energies": {"favours_the_defect": "most", "chemical_potentials_from_elements_at_0_K_eV": {"La": -5.72, "Hg": -0.05}, "in_equilibrium_with": ["elemental Ag", "solid GeS₂ from the Materials Project", "solid Ag₂GeS₃ from the Materials Project", "solid La₃AgGeS₇ from the Materials Project"]}}, "ground_state": {"method": "r²SCAN", "program": "our DFT code", "energy_above_hull_meV_per_atom": 0, "magnetic_order": "none"}, "notes_on_the_results": {"notes": ["Aligned by the mean electrostatic potential, HSE06's valence-band top lies 0.44 eV below r²SCAN's, and its conduction-band bottom 0.23 eV above r²SCAN's, whose gap is 0.86 eV with the supercell's settings. These values leave out spin–orbit coupling, which narrows the ground state's gap by 0.02 eV. Unless it is said below, a deep level stays put while those edges move, so its depth changes by that edge's shift.", "The level (+1/0) is shallow: no deeper state of its electron was found by a search that began in PBEsol, and a hydrogen-like model with a calculated band mass of 0.15 free-electron masses binds it by roughly 0.013 eV. No negative state was found to be stable in the gap (though the crossing (+1/−1) lies only 0.13 eV inside the conduction band).", "At a charge of +1, it has 4 S at 2.76 to 2.80 Å, where Hg had 4 S at 2.54 to 2.61 Å.", "At a charge of −1 it or the atoms near it can rearrange, but the best such structure that was found misses being stable by 0.27 eV where it comes nearest: it has 5 S at 2.81 to 2.89 Å, where Hg had 4 S at 2.54 to 2.61 Å, and lies 1.1 Å off the site, and 2 S atoms have moved 0.8 to 1.0 Å towards the defect's site.", "Where La has a partly filled d or f shell, its levels are less sure, since r²SCAN misplaces such a shell. At a charge of −1 the extra electrons spread widely from each of the search's usual starting structures that settled in PBEsol, whose conduction band lies too low. So four distorted starting structures were relaxed again at a k-point where that band lies 0.45 eV higher. The lowest structure that kept those electrons localised was relaxed in r²SCAN at the usual k-point, and kept them there too."]}, "run_times": {"this_property": ["Our DFT code, HSE06 single point with band energies (16 atoms, 54 k-points, bands at 1 k-point): 2.2 min on 32 vCPUs (AMD EPYC).", "Our DFT code, r²SCAN single point with band energies (16 atoms, 54 k-points, bands at 4 k-points): 20 s on 4 vCPUs (AMD EPYC 9R45).", "Our DFT code, r²SCAN DFPT Γ-point phonons, permittivity and Born charges with their ground state (16 atoms, 72 k-points, 294-point k-mesh for the density and further k-points of its own for the field's response): 9.4 min on 16 vCPUs (Intel Xeon).", "pydefect, finite-size charge corrections, 9 runs: 2 s each on 4 vCPUs (AMD EPYC), summing to 18 s.", "Its runs, timed or not, include those on the perfect crystal, and any on an element, but not those behind its hull of competing phases."]}}